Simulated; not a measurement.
{"subject": "Diffusion of one Hf adatom on bare TiN(111), ending in Ti", "series": ["Adatoms on bare TiN(111), ending in Ti, in which the adatom changes", "Hf adatoms on bare faces of compounds and semiconductors, in which the substrate changes"], "substrate": "The cell has Ti₄₈N₃₆O₁₂ and one adatom, in 10.35 × 10.35 Å at 120°, and is 23.7 Å high. The slab was cut from the bulk crystal, with 7 atomic layers, of which 4 are Ti. The lowest 3 are held at the bulk's places. A held layer of O covers its back. Its lattice constants are r²SCAN+rVV10's. This slab's lowest state is magnetic in r²SCAN+rVV10, and more weakly so in RPBE, which wasn't checked against a measurement. In rev-vdW-DF2 the slab's moments of over 0.3 μB are all parallel. The clean slab was relaxed in each semilocal method, also from one random shake, which found nothing lower by over 0.02 eV.", "method": {"rev-vdW-DF2": "Plane-wave PAW in the DFT code, with a cutoff of 510 eV (the middle of a smooth one), 3 × 3 k-points centred on Γ, Gaussian smearing of 0.15 eV extrapolated to zero, and a dipole correction. Spin is collinear, with a free moment. Each site and saddle is converged to 0.03 eV/Å on DFT's own forces, and each saddle's DFT curvature along its path is negative or nearly zero, unless a doubt says otherwise. Forces had an SCF tolerance of 1e-6 eV an atom, which is looser than the default. Each energy had the default, and the program's search for lower electronic states. In a magnetic slab that search keeps the order of the slab's moments.", "r²SCAN+rVV10": "Converged in the same way in the same cell, with a cutoff of 570 eV. rev-vdW-DF2's points didn't give its barriers, so it had a search of its own, from those paths.", "RPBE": "Converged in the same way in the same cell, with a cutoff of 510 eV. Its points began at rev-vdW-DF2's, and it had no search of its own for other sites or paths.", "search": "The learned potential PET-MAD-S v1.6.0 and then PET-OMAD-S v1.0.0, corrected to this case's 157 rev-vdW-DF2 points, proposed the structures. From 6 unlike places it found 2 sites and traced 3 paths between sites. Exchange with the surface's atoms isn't covered. Every energy here is DFT's, but which sites a saddle joins, and the stability of each point in other directions, rest on that corrected potential.", "left_out": "The energies have no zero-point or thermal part, and no spin–orbit coupling. The cell is neutral, and the surface has no defects but those named."}, "known_errors": ["Against 87 measured barriers on flat faces, mostly of metals, r²SCAN+rVV10's median error is 26% (0.08 eV), more often too high than too low, which misses our mark of 20%. Between cases that share an adatom or a substrate and differ by over 0.1 eV, it has the right order in 169 of 186 pairs, with a mean error of 47% of the mean difference. The measurements have errors too, and those of different laboratories sometimes differ severalfold. Only 9 of them aren't on metals (Ge(001), Si(001), TiO2(110), graphene), and there the median error is 31% (0.09 eV), or 26% in PBEsol.", "Against 26 measured adsorption energies of metal atoms, nearly all on metals, r²SCAN+rVV10's median error is 26% (0.53 eV; always guessing the measured median gives 15%), and it binds too strongly in 21. That misses our mark of 10%.", "A harder search from other starts, begun on another potential, was made for 19 random cases of this sort (4 slower ones, on the less symmetric faces above all, had not ended, and may do worse). It changed 1 of 18 barriers by over 0.03 eV (+0.12 eV), and 3 more had a value in only one of the searches. Rearranged structures are only met by chance, and it met one over 0.1 eV below the usual search's lowest in 4 of those cases. In one its lowest site was 0.1 eV (3%) lower.", "Thicker or wider slabs of this sort weren't tried with an adatom."], "meanings": "An adsorption energy is from the clean slab and the free atom, and is negative where the atom binds. A barrier for hopping is the highest saddle on the lowest route that was found from the adatom's lowest site to a copy of it, less that site's energy. A structure counts as rearranged, and not as a site, if an atom of the slab has left its place, or if the adatom lies over 2 Å below where it would touch the slab from above (by covalent radii).", "doubts": ["Some of these results are doubtful; see the notes after them."], "energies_eV": {"barrier for hopping, in the easiest direction": {"rev-vdW-DF2": 0.148, "r²SCAN+rVV10": 0.19, "RPBE": 0.147}, "adsorption energy": {"rev-vdW-DF2": -5.342, "r²SCAN+rVV10": -5.529, "RPBE": -4.79}}, "agreement_between_methods": ["The barrier for hopping spans 0.043 eV among these 3 methods, or 27% of their mean size.", "The adsorption energy spans 0.739 eV among these 3 methods, or 14% of their mean size.", "They agree on the sign of each energy that more than one of them gives."], "rates_per_second": {"about": "At 25, 100, 250 and 400 °C, for crossing one copy of that saddle from the site that its barrier counts from, by transition-state theory with no tunnelling or recrossing. Every method takes rev-vdW-DF2's prefactors, which treat the adatom alone, on a held slab, as a quantum harmonic oscillator. The prefactors haven't been checked against measurements, and an error of 0.1 eV in a barrier changes a rate 49-fold at 25 °C and 5.6-fold at 400 °C.", "hopping, in the easiest direction": {"prefactor": "1.1e12, 1.1e12, 1.1e12, 1.1e12 (from vibrations of 1.0, 1.0 and 3.9 THz at the site, and 0.9 and 3.9 THz across the saddle)", "note": "The barrier is under 3 kT from 400 °C in rev-vdW-DF2 and RPBE. The motion is then no longer by separate hops, and the rate is only a scale.", "rev-vdW-DF2": "3.6e9, 1.1e10, 4.3e10, 8.9e10", "r²SCAN+rVV10": "7.0e8, 3.1e9, 1.7e10, 4.3e10", "RPBE": "3.8e9, 1.2e10, 4.4e10, 9.1e10", "fastest_over_slowest": "5.3, 3.8, 2.6, 2.1"}}, "routes_in_rev-vdW-DF2": {"barrier for hopping, in the easiest direction": "Routes of this height span the whole plane. On the corrected potential one of them has 1 move, of 3.0 Å, and advances by (0.0, 3.0) Å."}, "sites_and_saddles_in_rev-vdW-DF2": {"lowest site": {"nearest_neighbours_A": "2 Ti at 2.74, 1 Ti at 2.75", "height_over_the_clean_slab's_outermost_atom_A": 2.12, "most_displaced_atom_of_the_slab": "Ti, by 0.06 Å", "adatom's_Bader_charge_e": -0.26, "adatom's_Hirshfeld_moment_muB_along_the_top_layer's": -0.81, "change_in_the_work_function_eV": -0.74, "atoms_around_the_adatom_A": "Hf 0.00 0.00 0.00; Ti 0.85 1.46 -2.16; Ti -1.69 -0.01 -2.16; Ti 0.85 -1.47 -2.16; N -0.86 1.49 -3.28; N 1.73 -0.01 -3.28; N -0.86 -1.50 -3.28; Ti -1.69 2.93 -2.09; Ti 3.40 -0.01 -2.09; Ti -1.69 -2.94 -2.09"}, "saddle of the hop": {"energy_over_the_lowest_site_eV": 0.148, "nearest_neighbours_A": "1 Ti at 2.57, 2 Ti at 2.89", "height_over_the_clean_slab's_outermost_atom_A": 2.13, "most_displaced_atom_of_the_slab": "N, by 0.11 Å", "adatom's_Bader_charge_e": -0.23, "adatom's_Hirshfeld_moment_muB_along_the_top_layer's": -0.8, "change_in_the_work_function_eV": -0.76, "adatom's_rough_share_of_the_motion_along_the_path": 0.97, "atoms_around_the_adatom_A": "Hf 0.00 0.00 0.00; Ti 1.27 0.00 -2.23; Ti -1.28 -1.44 -2.16; Ti -1.28 1.44 -2.16; N -0.45 0.00 -3.35; Ti 1.26 -2.94 -2.10; Ti 1.26 2.94 -2.10; N 2.16 -1.52 -3.26; N 2.16 1.52 -3.26"}}, "in_the_other_searches": {"r²SCAN+rVV10": {"lowest site": {"nearest_neighbours_A": "3 Ti at 2.73", "size_of_the_adatom's_moment_muB": 1.19}, "saddle of the easiest hop": {"nearest_neighbours_A": "2 Ti at 2.64, 1 Ti at 3.15", "size_of_the_adatom's_moment_muB": 1.24}}}, "clean_surface": {"work_function_eV": {"rev-vdW-DF2": 4.71, "r²SCAN+rVV10": 4.57, "RPBE": 4.34}, "top_layer's_d_band_centre_from_the_Fermi_level_eV": {"rev-vdW-DF2": {"Ti": 1.06}}, "largest_Hirshfeld_moment_of_an_atom_muB": {"rev-vdW-DF2": 0.62, "r²SCAN+rVV10": 0.79, "RPBE": 0.7}}, "free_atom": {"moment_muB": {"rev-vdW-DF2": 2.0, "r²SCAN+rVV10": 2.0, "RPBE": 2.0}}, "notes_on_the_results": {"doubts": ["The search in rev-vdW-DF2 and r²SCAN+rVV10 ended with a site or path that DFT hadn't converged and that might change a barrier.", "In rev-vdW-DF2 the routes are those of an earlier round of the search. The last round's corrected potential lost one of them, or put its site or top at a point that DFT hadn't converged, within 0.1 eV.", "For the lowest site and saddle of the hop, the program warned in rev-vdW-DF2 that it couldn't confirm the electronic state as the lowest.", "For the saddle of the hop, the program warned in r²SCAN+rVV10 that it couldn't confirm the electronic state as the lowest.", "For the lowest site and saddle of the hop, the program warned in RPBE that it couldn't confirm the electronic state as the lowest."]}, "run_times": ["r²SCAN+rVV10 relaxation of a clean slab (96 atoms): 1,383 s on 16 vCPUs (AMD EPYC).", "rev-vdW-DF2 relaxation of a clean slab, 2 runs (96 atoms): 55 to 459 s each on 16 vCPUs (AMD EPYC).", "search for sites and paths on the learned potential PET-MAD-S v1.6.0 (97 atoms): 109 s on 8 vCPUs (Intel Xeon).", "rev-vdW-DF2 single points that steer the search in the DFT code, 4 runs (97 atoms): 190 to 824 s each on 16 vCPUs (AMD EPYC, AMD EPYC 9755, Intel Xeon).", "search for sites and paths on the learned potential PET-OMAD-S v1.0.0, corrected to the DFT points so far, 32 runs (97 atoms): 108 to 1,480 s each on 8 vCPUs (AMD EPYC, Intel Xeon).", "rev-vdW-DF2 points that settle a minimum, and its search for lower states, in the DFT code, 2 runs (97 atoms): 1,822 to 6,008 s each on 16 vCPUs (AMD EPYC, Intel Xeon).", "rev-vdW-DF2 points that settle a saddle, and its search for lower states, in the DFT code, 7 runs (97 atoms): 943 to 9,341 s each on 16 vCPUs (AMD EPYC, Intel Xeon).", "rev-vdW-DF2 points that settle a minimum, and its search for lower states, in the DFT code, 6 runs (97 atoms): 93 to 215 s each on one H100.", "rev-vdW-DF2 single point of a clean slab, with the search for lower states, in the DFT code (96 atoms): 538 s on 16 vCPUs (AMD EPYC).", "rev-vdW-DF2 states of a free atom in the DFT code (1 atoms): 42 s on 8 vCPUs (AMD EPYC).", "rev-vdW-DF2 single points for the adatom's vibrations in the DFT code, 3 runs (97 atoms): 39 to 51 s each on one H100.", "r²SCAN+rVV10 single point of a clean slab, with the search for lower states, in the DFT code (96 atoms): 1,180 s on 16 vCPUs (AMD EPYC).", "r²SCAN+rVV10 states of a free atom in the DFT code (1 atoms): 61 s on 8 vCPUs (AMD EPYC).", "r²SCAN+rVV10 points that settle a saddle, and its search for lower states, in the DFT code, 15 runs (97 atoms): 98 to 510 s each on one H100.", "r²SCAN+rVV10 points that settle a minimum, and its search for lower states, in the DFT code, 7 runs (97 atoms): 102 to 215 s each on one H100.", "r²SCAN+rVV10 single points that steer the search in the DFT code, 6 runs (97 atoms): 26 to 50 s each on one H100.", "RPBE relaxation of a clean slab, 2 runs (96 atoms): 45 to 466 s each on 16 vCPUs (AMD EPYC).", "RPBE single point of a clean slab, with the search for lower states, in the DFT code (96 atoms): 516 s on 16 vCPUs (AMD EPYC).", "RPBE states of a free atom in the DFT code (1 atoms): 24 s on 8 vCPUs (AMD EPYC).", "RPBE points that settle a saddle, and its search for lower states, in the DFT code (97 atoms): 314 s on one H100.", "RPBE points that settle a minimum, and its search for lower states, in the DFT code, 2 runs (97 atoms): 58 to 77 s each on one H100.", "rev-vdW-DF2 points that settle a saddle, and its search for lower states, in the DFT code, 4 runs (97 atoms): 109 to 397 s each on one H100."]}